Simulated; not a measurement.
{"formula": "Tl3ThF7", "space_group": "Cm", "property": "effective masses", "method": {"name": "r²SCAN without spin–orbit coupling or phonons, as the bare bands' conductivity masses, averaged over each edge's carriers at 300 K", "program": "The DFT code and BoltzTraP2 26.3.1"}, "notes": ["A carrier's mass is the harmonic mean over directions.", "The distance to the next band is the least at one k-point, among the states within 0.1 eV of the edge.", "In reality an actinide's 5f bands are much changed by spin–orbit coupling and by correlation, which are left out, so the figures for any edge that is made of them are only a rough guide.", "Coordinates of k are in the reciprocal axes of the conventional cell.", "The remaining notes are on the crystal's structure and ground state.", "Without spin–orbit coupling, the gap in r²SCAN of a halide of Tl or Pb is typically about 10% too narrow.", "With spin–orbit coupling a gap in r²SCAN is usually too narrow, so it needn't be nearer the real one than the gap without."], "caution": "Some of these results are doubtful; see the notes after them.", "values": {"electron_mass_mₑ": 1.1, "electron_masses_by_direction_mₑ": {"along b": 0.67, "at 8° from a": 1.2, "at 8° from the normal to the ab plane": 2.6}, "electron_density_of_states_mass_mₑ": 1.8, "effective_density_of_conduction_states_at_300_K_per_cm3": 6.1e+19, "conduction_bottom_at": "near k = (0.97, 0, −0.29)", "distance_to_the_next_conduction_band_eV": 0.54, "hole_mass_mₑ": 3.6, "hole_masses_by_direction_mₑ": {"at 7° from c": 1.8, "along b": 5.4, "at 7° from the normal to the bc plane": 12}, "hole_density_of_states_mass_mₑ": 6.7, "effective_density_of_valence_states_at_300_K_per_cm3": 4.4e+20, "valence_top_at": "zone-boundary point k = (0.5, 0.5, 0)", "distance_to_the_next_valence_band_eV": 0.03}, "structure": {"cell": {"a": 8.57, "b": 8.52, "c": 7.136, "beta": 118.4}, "sites": [["Tl", "2a", 0, 0, 0], ["Tl", "4b", 0.0118, 0.2481, 0.477], ["Th", "2a", 0.4615, 0, 0.9438], ["F", "2a", 0.1521, 0, 0.7701], ["F", "2a", 0.3756, 0, 0.203], ["F", "2a", 0.607, 0, 0.7436], ["F", "4b", 0.1536, 0.3219, 0.1682], ["F", "4b", 0.3746, 0.2308, 0.7496]], "relaxed_in": "r²SCAN", "starting_structure": "a calculated one from the Alexandria database"}, "ground_state": {"method": "r²SCAN", "program": "dft", "energy_above_hull_meV_per_atom": 40, "magnetic_order": "none"}, "notes_on_the_results": {"notes": ["The remaining notes are on the crystal's structure and ground state.", "The crystal lies 40 meV per atom above another structure of this formula, one from the Materials Project in space group Cmcm."], "on_the_method": {"known_error": "We have no test on bands as narrow as its holes', whose masses depend strongly on the functional, and whose real carriers often hop as small polarons."}}, "run_times": {"this_property": ["r²SCAN single point with band energies, 2 runs (11 atoms, 45 k-points): 15 s (bands at 1 k-point) and 35 s (bands at 72 k-points) on 4 vCPUs (Intel Xeon).", "r²SCAN single point with band energies, 4 runs (11 atoms, 45 k-points): from 17 s (bands at 256 k-points) to 27 s (bands at 320 k-points) on 16 vCPUs (Intel Xeon), summing to 88 s.", "BoltzTraP2, band interpolation and Boltzmann transport (11 atoms, 3 bands, 566 irreducible k-points): 5 s on 4 vCPUs (AMD EPYC).", "Together these used 27 vCPU-minutes."]}}